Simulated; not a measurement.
{"formula": "ScTi2In4", "space_group": "I4/mmm", "property": "plasma frequency and Fermi velocity", "method": {"name": "r²SCAN", "program": "The DFT code and BoltzTraP2 26.3.1", "known_error": "In our tests on 28 metals, its plasma frequencies missed the measured ones by 13% in the median and were mostly too high, most of all in the magnets Fe and FeSn, at 1.7 and 2.6 times the measured."}, "notes": ["BoltzTraP2 interpolated the bands from 468 irreducible k-points. The sums over the Fermi surface are at 300 K, without spin–orbit coupling. The plasma frequency is Drude's, unscreened. All electrons are taken to have one mean free path λ, which isn't calculated. Correlations that make electrons heavier are left out.", "These are the figures of the magnetic order that is given, and can change much with that order.", "The remaining notes are on the crystal's structure and ground state.", "r²SCAN can give a metal moments that are too large, or that the real one lacks, and can choose the wrong order."], "structure": {"cell": {"a": 7.137, "c": 5.824}, "sites": [["Sc", "2a", 0, 0, 0], ["Ti", "4d", 0, 0.5, 0.25], ["In", "8h", 0.2951, 0.2951, 0]], "relaxed_in": "r²SCAN", "starting_structure": "a calculated one from the Alexandria database"}, "values": {"plasma_frequency_eV": 2.58, "rms_fermi_velocity_1e5_m_per_s": 3.13, "resistivity_times_mean_free_path_1e-16_ohm_m2": 24.5, "lowest_plasma_frequency_eV": 2.53, "highest_plasma_frequency_eV": 2.67, "resistivity_times_mean_free_path_along_best_axis_1e-16_ohm_m2": 23.9, "resistivity_times_mean_free_path_along_worst_axis_1e-16_ohm_m2": 24.8}, "ground_state": {"method": "r²SCAN", "program": "dft", "energy_above_hull_meV_per_atom": 31, "magnetic_order": "antiferromagnetic"}, "notes_on_the_results": {"notes": ["The plasma frequency is 2.53 eV in the ab plane and 2.67 along c, with a root mean square of 2.58. On their own k-mesh, these sums have 0.55 states per eV and atom at the Fermi level.", "The resistivity times λ is 24.8 × 10⁻¹⁶ Ω m² in the ab plane and 23.9 along c, with a harmonic mean of 24.5."]}, "run_times": {"this_property": ["r²SCAN single point with band energies, 7 runs (14 atoms, 320 k-points, spin-polarised): from 25 s (bands at 36 k-points) to 59 s (bands at 320 k-points) on 16 vCPUs (AMD EPYC), summing to 4.8 min.", "BoltzTraP2, band interpolation and Boltzmann transport, 4 runs (14 atoms, 16 bands): from 5 s (36 irreducible k-points) to 8 s (468 irreducible k-points) on 4 vCPUs (AMD EPYC), summing to 23 s.", "Together these used 78 vCPU-minutes."]}}